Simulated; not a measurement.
{"formula": "MgAlO(PO4)", "space_group": "P2_1/c", "property": "surface energy and band edges", "of": {"face": "(1 1 0)", "termination": "O, with O at 0.19 Å, O at 1.01 Å and P at 1.30 Å beneath it as cut"}, "method": {"name": "r²SCAN on a slab, with HSE06 for the band edges that are marked so", "program": "dft", "known_error": "In our tests on ten faces, ionisation energies were on average 0.4 eV off in HSE06 and 0.8 in r²SCAN, and up to 1.1 and 1.7 too low (MgO), and seven faces' affinities 0.3 and 0.4 eV off on average, and up to 0.9 and 1.2; the surface energy is untested."}, "notes": ["The cut parts groups that share a corner in the crystal, and leaves the bridging O on only one of them. Such a face may bond again in a way that wasn't found, and lie much lower.", "The band edges are the crystal's own, and leave out the face's states in the gap.", "The cut isn't flat, but goes round some atoms.", "The cut breaks 9.1 Mg–O (2.03 to 2.10 Å) and 3.0 Al–O (1.74 Å) bonds per nm², for the two new faces together.", "The slab is bare and stoichiometric. A learned potential (PET-OMat) chose its cut and starting positions, from which r²SCAN relaxed it, with its middle held. A reconstruction may have been missed.", "The remaining notes are on the crystal's structure and ground state.", "The gap in r²SCAN is typically 20 to 30% too narrow, by our tests."], "structure": {"cell": {"a": 7.125, "b": 10.326, "c": 5.262, "beta": 90.31}, "sites": [["Mg", "4e", 0.0204, 0.1426, 0.0928], ["Al", "4e", 0.3597, 0.1705, 0.6758], ["P", "4e", 0.2208, 0.5936, 0.913], ["O", "4e", 0.0896, 0.685, 0.0598], ["O", "4e", 0.1164, 0.5397, 0.6797], ["O", "4e", 0.2712, 0.2099, 0.9727], ["O", "4e", 0.2781, 0.0166, 0.5916], ["O", "4e", 0.3957, 0.6672, 0.828]], "relaxed_in": "r²SCAN", "starting_structure": "a calculated one from the Materials Project", "slab": {"atoms": 96, "thickness_A": 17.6, "surface_cell": {"a": 5.26, "b": 12.55, "gamma": 90.2}}}, "values": {"surface_energy_J_per_m2": 1.62, "ionisation_energy_eV": 10.21, "electron_affinity_eV": 4.39, "ionisation_energy_hse06_eV": 11.1, "electron_affinity_hse06_eV": 4.12, "gap_at_face_eV": 3.09, "filled_surface_states_above_valence_top_eV": 2.23, "empty_surface_states_below_conduction_bottom_eV": 0.49, "tensile_surface_stress_averaged_over_directions_N_per_m": 1.3, "outer_atoms_move_out_from_slab_middle_A": {"O": 0.07}}, "ground_state": {"method": "r²SCAN", "program": "dft", "energy_above_hull_meV_per_atom": 2, "magnetic_order": "none"}, "run_times": {"this_property": ["The learned potential PET-OMat, first guess at the structure, which DFT may not use (32 atoms): 12 s on 4 vCPUs (AMD EPYC).", "The learned potential PET-OMat, screening and relaxations of candidate slabs, 3 runs (at most 128 atoms): from 2.6 min (1 face) to 27 min (15 faces) on 16 vCPUs (AMD EPYC), summing to 43 min.", "r²SCAN relaxation in a fixed cell, 8 runs (cell with vacuum): from 16 s (32 atoms, 12 k-points, 5 steps) to 66 s (96 atoms, 8 k-points, 7 steps) on 16 vCPUs (AMD EPYC), summing to 5.5 min.", "r²SCAN single point, 10 runs (cell with vacuum): from 9 s (64 atoms, 3 k-points) to 37 s (96 atoms, 8 k-points) on 16 vCPUs (AMD EPYC), summing to 3.4 min.", "r²SCAN single point, 5 runs (32 atoms): from 14 s (6 k-points, cell with vacuum) to 31 s (12 k-points, cell with vacuum) on 4 vCPUs (AMD EPYC), summing to 94 s.", "r²SCAN single point with band energies, 4 runs (cell with vacuum): from 48 s (96 atoms, 8 k-points, bands at 22 k-points) to 56 s (96 atoms, 8 k-points, bands at 18 k-points) on 16 vCPUs (AMD EPYC), summing to 3.5 min.", "r²SCAN single point with band energies, 2 runs (32 atoms, bands at 1 k-point): 11 s (18 k-points) and 11 s (16 k-points) on 4 vCPUs (AMD EPYC).", "HSE06 single point with band energies (32 atoms, 18 k-points, bands at 1 k-point): 20 s on 16 vCPUs (AMD EPYC).", "HSE06 single point, 4 runs (cell with vacuum): from 20 s (32 atoms, 6 k-points) to 90 s (64 atoms, 6 k-points) on 16 vCPUs (AMD EPYC), summing to 4.2 min.", "Together these used 16 vCPU-hours.", "These runs were for 4 cuts of its faces together."]}}